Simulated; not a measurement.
{"formula": "ErCuS2", "space_group": "Pnma", "property": "point defect", "of": {"defect": "Cu vacancy"}, "method": {"name": "HSE06 supercell at one k-point, with the atoms held where r²SCAN left them after a search in PBEsol, and corrected for its size", "program": "VASP 6.6.1, with our DFT code for the band gap and the permittivities, and pydefect 0.10.1 for the correction"}, "notes": ["Charges from +1 to −1 were calculated, in a supercell of 64 atoms whose images lie 10.0 Å apart. There, at one mean-value k-point, away from Γ, VASP relaxed seven defect structures with PBEsol, and then, with r²SCAN, the best at each charge that the defect held. A relaxation stops, often at its first step in the second functional, once it is predicted to gain under 4 meV more in the first or 8 meV in the second, and that gain is counted. One that runs out of steps may have up to 50 meV left. The size correction (after Kumagai and Oba) uses a static permittivity of 13.3 to 16.1 by axis.", "The remaining notes are on the crystal's structure and ground state.", "Er is calculated as trivalent, with its 4f electrons held in the core, so their moment and levels are left out. Its PAW file is pslibrary's, regenerated with an added f projector that was set by agreement with VASP.", "r²SCAN puts Cu's and Ag's filled d levels too high, so such a compound's gap is typically 0.6 to 1.1 eV too narrow, and can close."], "caution": "Some of these results are doubtful; see the notes after them.", "values": {"host_band_gap_eV": 2.66, "stable_charges": [0, -1], "transition_levels": [{"charges": "0/-1", "above_valence_band_eV": null, "below_conduction_band_eV": null}]}, "structure": {"cell": {"a": 13.278, "b": 3.911, "c": 6.214}, "sites": [["Er", "4c", 0.1341, 0.25, 0.0003], ["Cu", "4c", 0.4556, 0.25, 0.1215], ["S", "4c", 0.2956, 0.25, 0.2595], ["S", "4c", 0.4603, 0.25, 0.744]], "relaxed_in": "r²SCAN", "starting_structure": "a measured one from the Crystallography Open Database"}, "ground_state": {"method": "r²SCAN", "program": "our DFT code", "energy_above_hull_meV_per_atom": 0, "magnetic_order_without_4f_moments": "none"}, "notes_on_the_results": {"notes": ["VASP then ran HSE06 on two of the defect's structures and on the perfect cell, with the atoms held. Those are the states that were stable in r²SCAN or might become so, and the hybrid hasn't tested any other charge. The valence-band top is the perfect cell's highest level, moved by r²SCAN's step from its k-point to the true top, and the gap of 2.7 eV is HSE06's by our DFT code. The 4f electrons of Er are held in the core, so any band edge, level or trapping that they would bring is left out.", "A carrier is widely spread in the hybrid. In so small a cell its exchange with itself and the size correction then make its level too deep, so that isn't settled. In our tests such acceptors came out 0.15 to 0.35 eV deeper than measured.", "As the Fermi level rises through the gap, the defect's charge goes from 0 to −1. (0/−1) isn't settled, and came out 0.08 eV above the valence-band top and 2.58 eV below the conduction-band bottom. No positive state was found to be stable in the gap.", "Counting from the valence-band top, the study from r²SCAN's energies, in the same gap, has (0/−1) shallow, about 0.053 eV from the valence-band top by a hydrogen-like model.", "At a charge of −1, its 4 nearest S (at first 2.29 to 2.40 Å away) move by under 0.05 Å on average, and its 2 nearest Cu (at first 2.74 Å away) move about 0.05 Å inwards. At a charge of 0, with one unpaired electron, its 4 nearest S (at first 2.29 to 2.40 Å away) move about 0.05 Å outwards, and its 2 nearest Cu (at first 2.74 Å away) move about 0.05 Å inwards.", "At a charge of 0 a carrier has a wide orbital, which in so small a cell gains up to 0.10 eV too much by exchange with itself, so it may be bound that much less.", "HSE06 often makes so wide a gap too narrow, by a few tenths of an eV or, in the widest, by over 2 eV, so levels may lie further from one edge or both than is given, and one just inside the true gap may be missed."], "on_the_method": {"known_error": "This sort of defect wasn't checked systematically, but donors' levels deeper than 0.1 eV were 0.3 eV from measured ones on average, and anion vacancies' 0.5 eV."}}, "run_times": {"this_property": ["Our DFT code, r²SCAN single point (16 atoms, 30 k-points): 10 s on 4 vCPUs (AMD EPYC).", "Our DFT code, HSE06 single point with band energies (16 atoms, 30 k-points, bands at 4 k-points): 2.3 min on 16 vCPUs (AMD EPYC).", "Our DFT code, r²SCAN single point with band energies (16 atoms, 64 k-points, bands at 4 k-points): 19 s on 4 vCPUs (AMD EPYC).", "Our DFT code, r²SCAN DFPT Γ-point phonons, permittivity and Born charges with their ground state (16 atoms, 48 k-points, 384-point k-mesh for the field's response in a reduced basis): 8.5 min on 16 vCPUs (AMD EPYC).", "pydefect, finite-size charge corrections, 9 runs: 1 to 3 s each on 4 vCPUs (AMD EPYC), summing to 18 s.", "Its runs, timed or not, include those on the perfect crystal, and the semilocal search for the defect's structures."]}}